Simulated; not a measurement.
{"formula": "Sr2MgPt4Ga3", "space_group": "P-4m2", "property": "optical response and colour of a metal", "method": {"name": "r²SCAN", "program": "our DFT code", "known_error": "In our tests on 21 metals, its reflectance near 633 nm missed the measured one by 4 percentage points in the median, but by 19 to 28 in copper, TiN and AuAl₂, and in an earlier test by 38 in VN."}, "notes": ["The spectrum is that of independent particles, without local fields or spin–orbit coupling. The free electrons' damping isn't calculated, but taken as 0.1 eV. The transitions between bands are smeared by 0.1 eV, and their lifetimes, which would smooth peaks and dips, are left out.", "A reflectance is a flat surface's at normal incidence, and the colour is that of its mirror reflection in daylight. They and ε are means over polarisations. The film is free-standing and has that mean ε, and the sunlight is AM1.5G. The sphere is far smaller than the wavelength, and a value for a range is a mean over photon energy.", "The lowest plasmon is taken as the first energy at which ε₁ rises through zero with an ε₂ under 2, or under 5 if that zero is sharp. The strongest peak of energy loss can lie far higher. Over 8 eV ε₁ often grazes zero, so the plasmon can be many eV wide, and another zero could have counted. Its energy hasn't been tested against measurement."], "values": {"unscreened_plasma_energy_of_free_electrons_eV": 3.82, "least_unscreened_plasma_energy_over_polarisations_eV": 3.77, "polarisation_of_plasmon_and_onset": "none, as they are those of the mean ε", "lowest_plasmon_eV": 12.74, "interband_onset_eV": null, "reflectance_percent": {"450 nm": 51, "550 nm": 60, "633 nm": 63, "650 nm": 65}, "permittivity_at_633_nm": {"ε1": -8.7, "ε2": 11}, "interband_ε2": {"0.5 eV": 99, "0.75 eV": 58, "1 eV": 41, "1.25 eV": 31, "1.5 eV": 22, "2 eV": 11, "3 eV": 7.7, "5 eV": 5.3}, "plasmonic_quality_−ε1/ε2_at_633_nm": 0.76, "colour_CIELAB": {"L*": 82, "a*": -2, "b*": 9, "C*": 9}, "sunlight_absorbed_by_an_opaque_piece_percent": 35, "daylight_through_a_10_nm_film_percent": 36, "width_of_hyperbolic_range_eV": 0.0, "absorption_of_a_small_sphere_in_water_um2_per_um3": {"400 to 700 nm": 28, "700 to 1350 nm": 4.7}, "mean_interband_ε2_from_800_to_2500_nm": 45}, "structure": {"cell": {"a": 4.238, "c": 11.054}, "sites": [["Sr", "2g", 0, 0.5, 0.2549], ["Mg", "1a", 0, 0, 0], ["Pt", "1c", 0.5, 0.5, 0.5], ["Pt", "1d", 0, 0, 0.5], ["Pt", "2g", 0, 0.5, 0.8594], ["Ga", "1b", 0.5, 0.5, 0], ["Ga", "2g", 0, 0.5, 0.6275]], "relaxed_in": "r²SCAN", "starting_structure": "a calculated one from the Alexandria database"}, "ground_state": {"method": "r²SCAN", "program": "our DFT code", "energy_above_hull_meV_per_atom": 0, "magnetic_order": "none"}, "repeats": [{"of": "a metal's optical spectrum", "report": ["Where the record gives no value, any figure that this repeat has for it isn't a value either.", "Optical spectrum by independent particles, in VASP with r²SCAN, on the structure that r²SCAN relaxed in our DFT code, without local fields or spin–orbit coupling. It takes from our DFT code what the highest bands add to ε₁. The free electrons' damping isn't calculated, but taken as 0.1 eV. VASP smears the transitions by 0.25 eV, against 0.1 in our DFT code, so more of the lowest ones' absorption can show at 0.5 eV.", "The free electrons' plasma energy is 3.77 eV (3.9 across c and 3.6 along c). The mean ε₁ first rises through zero at 6.77 eV, but with an ε₂ of 3.3 that is too damped to count as a plasmon. With such a loss a zero counts only if its width is under a fifth of its energy, and this one's width is more than that energy. The lowest zero that is sharp, or has little loss, is the plasmon at 12.85 eV.", "The transitions between bands give a mean ε₂ of 99 at 0.5 eV, 41 at 1 eV, 12 at 2 eV, 7.8 at 3 eV and 5.3 at 5 eV. It is already over 1 at 0.3 eV, the lowest energy that is looked at, so no onset is given. A clear window, in which it stays under 1 just above the plasmon, is looked for only where the plasmon lies under 5 eV.", "At 633 nm (1.96 eV) the mean ε is −8.9 + 13i, so that −ε₁/ε₂ is 0.70, and a flat surface reflects 63%, as a mean over polarisations. By axis, ε is −5.6 + 13i across c and −15 + 11i along c. By axis it reflects 57% across c and 76% along c, a contrast of 19 points.", "It reflects 50% at 450 nm, 59% at 550 nm and 65% at 650 nm. In daylight that is a lightness L* of 81, with a* = 0 (red is positive and green negative) and b* = 8 (yellow is positive and blue negative), for a chroma of 9.", "An opaque piece absorbs 35% of sunlight (AM1.5G), and a free film 10 nm thick, with its ε averaged over directions, would pass 36% of daylight.", "A sphere of it in water, far smaller than the wavelength, has a cross-section for absorption, in μm² for each μm³, of 27 from 400 to 700 nm and 4.8 from 700 to 1350 nm, as means over photon energy. It has no strong, clear peak between 0.5 and 5 eV, but rises to 82 by 5 eV. The sphere's plasmon needs ε₁ near −3.5 and a small ε₂.", "From 800 to 2500 nm the transitions between bands give a mean ε₂ of 47. Within that range their ε₂ is 99 at 0.5 eV, 62 at 0.75 eV, 41 at 1 eV, 30 at 1.25 eV and 23 at 1.5 eV.", "From 3.27 eV to 5.07 eV, ε₁ is negative for one polarisation and positive for another, and that is the widest of several such stretches. But to count as hyperbolic it has to be larger in size than ε₂ in both, and no such range is 0.05 eV wide. Within that stretch it comes nearest at 3.70 eV, where ε is −2.0 + 7.9i across c and 1.2 + 6.2i along c.", "These values are from the mean of the spectra on several k-meshes, whose plasma energies are 3.6, 3.8 and 3.9 eV."]}], "notes_on_the_results": {"notes": ["The mean ε₁ first rises through zero at 6.81 eV, but with an ε₂ of 3.2 that is too damped to count as a plasmon. With such a loss a zero counts only if its width is under a fifth of its energy, and this one's width is 3.72 eV. The lowest zero that is sharp, or has little loss, is the plasmon at 12.74 eV. By axis, the lowest plasmons are: none under 8 eV (a zero at 5.84 eV is too damped) across c and 7.27 eV (a zero at 0.35 eV is too damped) along c.", "The mean ε₂ of the transitions between bands is already over 1 at 0.3 eV, the lowest energy that is looked at, so no onset is given. A clear window, in which it stays under 1 just above the plasmon, is looked for only where the plasmon lies under 5 eV.", "At 633 nm, by axis, ε is −5.2 + 12i across c and −16 + 10i along c. Depending on the polarisation, it reflects 56% across c and 78% along c, a contrast of 22 points.", "Between 0.5 and 5 eV, a small sphere of it in water absorbs with its most prominent peak at 2.87 eV, where its cross-section for each volume is 47 μm² per μm³ and ε is −2.9 + 3.6i for the polarisation that absorbs most. By 5 eV that cross-section has risen further, to 84. The sphere's plasmon needs ε₁ near −3.5 and a small ε₂.", "From 5.84 eV to 7.27 eV, ε₁ is negative for one polarisation and positive for another, and that is the widest of several such stretches. But to count as hyperbolic it has to be larger in size than ε₂ in both, and no such range is 0.05 eV wide. Within that stretch it comes nearest at 7.13 eV, where ε is 0.60 + 3.1i across c and −0.52 + 2.7i along c."]}, "run_times": {"this_property": ["Our DFT code, r²SCAN single point with independent-particle optics (10 atoms, 300 k-points, 75-point k-mesh for the optics, 162 bands, k·p interpolation between the k-points): 56 s on 4 vCPUs (AMD EPYC)."]}}